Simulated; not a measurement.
{"formula": "FeBe2", "space_group": "P6_3/mmc", "property": "magnetic ground state among collinear orders", "method": {"name": "r²SCAN", "program": "dft", "known_error": "On metals of V to Ni other than oxides and halides in our tests, it told rightly whether a magnet has a net moment or is an antiferromagnet in 82 of 96, made strong magnets' net moments 14% too large on average, and gave moments to 13 of 22 that have no magnetic order. Its competing phases and elements may have used one too. Put on one zero, their energies agreed within 0.13 meV per atom in nine of ten, but about one magnetic run in fifty ended in another state."}, "notes": ["The moments are spins alone, and a site's is that within a sphere whose radius is about 0.4 of its atom's shortest bond.", "A label such as Be1 counts that element's sites, in the structure's order.", "The polarisation is averaged over about 0.1 eV.", "Moments that are too large can reverse the polarisation's sign, as they do in iron.", "In our tests r²SCAN made most magnetic metals' net moments too large, a few by over half. A weak moment can be several times too large, and even a large one may not be real."], "caution": "Some of these results are doubtful; see the notes after them.", "values": {"magnetic_order": "ferromagnetic", "kind_of_order_is_decided_in_this_method": true, "net_moment_μB_per_formula_unit": 2.12, "magnetisation_T": 0.96, "site_moments_μB": {"Fe": 2.39, "Be1": -0.07, "Be2": -0.06}, "spin_polarisation_at_fermi_level_percent": 2, "list_of_orders": [{"order": "parallel spins", "energy_meV_per_magnetic_atom": 0}, {"order": "spins opposed in 1/4 of the Fe–Fe pairs at 2.56 Å, all at 4.17 Å and 2/3 at 4.91 Å", "energy_meV_per_magnetic_atom": 135}, {"order": "spins opposed in 1/4 of the Fe–Fe pairs at 2.56 Å, 1/3 at 4.17 Å and 7/9 at 4.91 Å", "energy_meV_per_magnetic_atom": 137}, {"order": "spins opposed in 1/4 of the Fe–Fe pairs at 2.56 Å, 1/3 at 4.17 Å and 2/3 at 4.91 Å", "energy_meV_per_magnetic_atom": 150}, {"order": "spins opposed in all of the Fe–Fe pairs at 2.56 Å, none at 4.17 Å and all at 4.91 Å (1.7 μB on Fe)", "energy_meV_per_magnetic_atom": 635}]}, "measured": ["The measured magnetic order is ferromagnetic (quoted by Halilov et al., arXiv:cond-mat/0406506, 2004).", "The measured net moment is 1.94 μB per formula unit, at 5 K, by magnetisation measurements (Samata et al., Journal of Alloys and Compounds, 2000).", "A real order can be non-collinear, or repeat over a longer distance than any of the few arrangements that are calculated.", "A measured moment includes the orbital part, which a calculation without spin–orbit coupling leaves out.", "Measured: net moment 0.647 μB/atom (at 5 K, by magnetisation measurements).", "Measured: saturation moment per atom 0.6467 μB (5 K, magnetization).", "Measured: saturation moment per atom 0.65 μB (magnetization)."], "structure": {"cell": {"a": 4.191, "c": 6.798}, "sites": [["Fe", "4f", "1/3", "2/3", 0.0616], ["Be", "2a", 0, 0, 0], ["Be", "6h", 0.8296, 0.6592, 0.25]], "relaxed_in": "r²SCAN", "starting_structure": "a measured one from the Crystallography Open Database"}, "ground_state": {"method": "r²SCAN", "program": "dft", "energy_above_hull_meV_per_atom": 0}, "notes_on_the_results": {"notes": ["By their coarse meshes of k-points, the list's energies can be several meV off.", "This is the lowest state found from 16 collinear starts. The list's distances and energies, per Fe, are from rougher runs with fewer k-points, on the structure relaxed from parallel spins. With the two compared states relaxed and with the full k-points, the best other state lies 122 meV per Fe higher. The list leaves out further states, from +200 up."]}}